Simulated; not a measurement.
{"formula": "RbCaLaBr6", "space_group": "P-31c", "property": "spin–orbit splittings at the band edges", "method": {"name": "r²SCAN with spin–orbit coupling", "program": "dft", "known_error": "In our tests on 11 semiconductors with no atom heavier than tellurium, r²SCAN's split-off energies were typically 5% under the measured ones (in Carrier and Wei, arXiv:cond-mat/0403409), while its gaps are usually too narrow, and its spin splittings have had only one test against measurement (Sakano et al., arXiv:1205.3005)."}, "notes": ["The bands, and so the gap, were made self-consistent with spin–orbit coupling, with no atom moved.", "The crystal has an inversion, which with time reversal keeps every level twofold, so no band's spins are split.", "The remaining notes are on the crystal's structure and ground state.", "The gap of a halide in r²SCAN+rVV10 is typically 25 to 35% too narrow, by our tests."], "values": {"r²SCAN_gap_without_the_coupling_eV": 4.54, "r²SCAN_gap_with_the_coupling_eV": 4.37, "valence_top_at": "Γ", "conduction_bottom_at": "Γ", "valence_spin_splitting_meV": 0, "valence_spin_splitting_coefficient_α_eV_Å": 0, "conduction_spin_splitting_meV": 0, "conduction_spin_splitting_coefficient_α_eV_Å": 0}, "structure": {"cell": {"a": 7.597, "c": 14.003}, "sites": [["Rb", "2b", 0, 0, 0], ["Ca", "2c", "1/3", "2/3", 0.25], ["La", "2d", "2/3", "1/3", 0.25], ["Br", "12i", 0.0058, 0.3776, 0.1308]], "relaxed_in": "r²SCAN+rVV10", "starting_structure": "a calculated one from the Alexandria database"}, "ground_state": {"method": "r²SCAN+rVV10", "program": "dft", "energy_above_hull_meV_per_atom": 59, "magnetic_order": "none"}, "notes_on_the_results": {"notes": ["Without the coupling, neither edge is a threefold level that lies clear of the other bands, so no split-off energy is given."]}, "run_times": {"this_property": ["r²SCAN single point, 2 runs (18 atoms): 13 s (18 k-points) and 26 s (75 k-points) on 4 vCPUs (Intel Xeon).", "r²SCAN single point with band energies, 3 runs (18 atoms, 18 k-points): from 15 s (bands at 31 k-points) to 16 s (bands at 38 k-points) on 16 vCPUs (Intel Xeon), summing to 46 s.", "r²SCAN+SOC single point with band energies (18 atoms, 18 k-points, with a search for the band edges over many further k-points): 47 s on 16 vCPUs (Intel Xeon).", "Together these used 27 vCPU-minutes."]}}